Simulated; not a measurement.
{"formula": "AlMoO4", "space_group": "Cmmm", "property": "refractive index and optical absorption", "method": {"name": "r²SCAN+U by independent particles, moved to HSE06's gap, without excitons, local fields, phonons or spin–orbit coupling", "program": "dft", "known_error": "We have no test on magnets, and in our tests on 54 other crystals with direct gaps over 1.2 eV, it missed the refractive index measured below the gap by 3% on average."}, "notes": ["Those differ slightly, which adds to the error of any difference between the runs, and can by itself fail a check.", "In a magnet one shift for all transitions is crude, and those within an ion's own shell, which colour many such crystals, are missing.", "The onsets share the error of HSE06's gap. In our one test on a magnet of a 4d or 5d metal HSE06's gap was about 2 eV wider than the measured one, and in 44 magnetic insulators of 3d metals it missed by 0.7 eV on average.", "The remaining notes are on the crystal's structure and ground state.", "The gap in r²SCAN+U may be too narrow, but a U on Mo or W can also open a gap in a crystal that is really a metal.", "r²SCAN+U can choose the wrong magnetic order, or give one to a crystal that really has none.", "A U can give moments to a compound with one d electron that really has none, as it does the metal SrVO₃, and VO₂, whose ions really pair."], "caution": "Some of these results are doubtful; see the notes after them.", "structure": {"cell": {"a": 6.29, "b": 6.439, "c": 2.964}, "sites": [["Al", "2a", 0, 0, 0], ["Mo", "2c", 0.5, 0, 0.5], ["O", "4h", 0.1978, 0, 0.5], ["O", "4i", 0, 0.2914, 0]], "relaxed_in": "r²SCAN+U (U = 2.7 eV on Mo)", "starting_structure": "a calculated one from the Alexandria database"}, "values": {"refractive_index_at_long_wavelengths": 2.4, "electronic_permittivity": 5.75, "refractive_index_at_589_nm": 2.59, "refractive_index_at_589_nm_by_polarisation": {"along a": 2.82, "along b": 2.33, "along c": 2.6}, "birefringence_at_long_wavelengths": 0.371, "birefringence_at_589_nm": 0.486, "abbe_number": null, "onset_of_direct_absorption_at_1_per_μm_eV": 2.41, "onset_above_band_gap_eV": 0.47, "onset_of_direct_absorption_at_10_per_μm_eV": 3.44, "direct_absorption_at_589_nm_per_μm": 0.036, "efficiency_of_an_ideal_solar_cell_0.5_μm_thick_by_direct_absorption_percent": 10.6}, "ground_state": {"method": "r²SCAN+U", "program": "dft", "energy_above_hull_meV_per_atom": 23, "magnetic_order": "antiferromagnetic"}, "notes_on_the_results": {"notes": ["Every transition is moved up by 0.24 eV, which makes the least direct gap 1.98 eV, as in HSE06. The band gap in HSE06 is 1.93 eV, and without phonons nothing is absorbed between the two.", "The transition across r²SCAN+U's least direct gap is forbidden or nearly so: its Kane energy 2|p|²/m is under 0.01 eV. The first transition at that point whose mean Kane energy is 1 eV or more lies 1.74 eV higher.", "Direct absorption that is under 1 per μm, but can still matter in a thick piece, begins at the least direct gap of 1.98 eV.", "Some polarisation reaches 1 per μm at 2.38 eV, and at 2.55 eV all of them do, a spread of 0.17 eV. By axis, it is first reached at 2.38 eV along a, 2.47 eV along b and 2.55 eV along c.", "Up to 9 eV, the mean ε₂, smoothed, has peaks of 0.67 at 2.6 eV, 9.1 at 3.9 eV and 4.7 at 7.8 eV.", "Light of 589 nm lies above the direct gap, so the index there is the real part of a complex one, which we haven't tested and which can change fast with the wavelength. The mean index rises by 0.1710 from 656 to 486 nm, for an Abbe number of 9.3, which doesn't count, since the crystal absorbs at or near those wavelengths.", "Sunlight (AM1.5G) offers 16.2 mA/cm² above the band gap of 1.93 eV, of which a film 500 nm thick on a mirror, with no reflection at its front, absorbs 7.2. With only the radiative loss of a perfect absorber with that gap, a film's efficiency would be 10.6%.", "HSE06 can hold up moments and open a false gap in a compound of a 4d or 5d metal that is really a metal, as many ruthenates and molybdates are.", "The remaining notes are on the crystal's structure and ground state.", "A U works against bonds between atoms of Mo or W, and favours moments in their place: in our tests with r²SCAN, it removed the pairs of MoO₂'s measured structure, and took the real La₂Mo₂O₇ from 9 to 67 meV per atom above the hull. Here such atoms have moments and lie near enough to bond, so those moments, the structure and any gap may be false, and the crystal may seem more stable than it is."]}, "run_times": {"this_property": ["HSE06 single point with band energies (12 atoms, 64 k-points, bands at 3 k-points, spin-polarised): 19 s on 16 vCPUs (AMD EPYC).", "PBEsol+U single point, 2 runs (12 atoms, 32 k-points, spin-polarised): 5 to 6 s each on 4 vCPUs (AMD EPYC).", "PBEsol+U search for the lowest filling of the orbitals (12 atoms, 32 k-points, spin-polarised, light settings): 12 s on 4 vCPUs (AMD EPYC).", "HSE06 single point with band energies (12 atoms, 64 k-points, bands at 3 k-points, spin-polarised): 42 s on 16 vCPUs (AMD EPYC).", "r²SCAN+U single point with independent-particle optics, 2 runs (12 atoms, 320 k-points, spin-polarised): 28 s (1 k-point for the optics, 27 empty bands) and 15 min (40 empty bands) on 4 vCPUs (AMD EPYC).", "Together these used 80 vCPU-minutes."]}}